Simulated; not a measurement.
{"material": "amorphous Sr₀.₆Si₀.₄O₁.₄ on GaN", "family": "amorphous insulators on GaN and silicon carbide", "design": {"channel": "GaN", "host": "Sr", "guest": "Si", "share": 0.4, "nitrogen": 0}, "what": "one periodic stack of amorphous Sr₀.₆Si₀.₄O₁.₄ and GaN(0001), with two interfaces", "formula": "Ga120Sr28H18N120O75Si19", "method": "Quenched from the melt with the learned potential PET-MAD, and partly relaxed in r²SCAN with the channel's inner planes held. The barriers use this stack's line-up, HSE06 edges for the channel, and dielectric-dependent PBE0 edges for the vibrating glass. The channel is two mirrored halves, whose backs are capped with hydrogen and face each other across a gap.", "check_against_measurements": {"summary": "Barriers for holes were compared with 18 photoemission values from three groups, mostly of simple oxides on GaN. A change of insulator within one group's values was 0.63 eV off, against 1.03 eV for predicting no change, but among the metal oxides alone it was hardly better than predicting no change. Barriers for electrons failed the same check (1.6 eV off, no better than no change), and oxynitrides, the interface's own dipole and the other properties are unchecked.", "properties": {"barrier for holes": {"bar": "missed, with an error in a change of 0.63 eV, where 0.5 was allowed and predicting no change gives 1.03", "least_change_taken_as_resolved": "0.65 eV"}}, "failed": {"barrier for electrons": "an error in a change of 1.63 eV, against a bar of 0.50 and 1.60 for predicting no change"}}, "known_limit": "Against 12 measured cases on GaN and SiC, ten of this method's conduction edges were within about 0.8 eV, as often high as low. MgO's was about 3 eV too low, and that of an oxide of Al and Ti 1.5 eV too high. So a change in the barrier for electrons between insulators was no better than predicting none.", "caveats": ["By our own rule, a cell is partly crystallised if its cations' strongest Bragg peak is over half a perfect crystal's. Glassy ones have 0.15 to 0.4 of it, and some lie between.", "The hybrid's gaps of these glasses can miss those of real films by about 2 eV either way. Silica's is 9.9 eV against a measured 8.9 (Afanas'ev and Stesmans, 2000), and MgO's barriers on GaN are 2.3 eV for holes and 0.1 for electrons, against a measured 1.2 and 2.8 (Supardan and colleagues, 2019)."], "quench_ps": 13.8, "partly_crystallised": false, "strongest_bragg_peak_of_the_cations": 0.175, "barriers_ev": {"electrons": 1.896, "holes": 1.317}, "r2scan_gap_at_one_k_point_ev": 1.916, "largest_force_left_ev_angstrom": 0.071, "structure_from_learned_potential": {"lattice_angstrom": [[9.567, 5.524, 0.0], [-9.567, 5.524, 0.0], [0.0, 0.0, 49.385]], "sites_fractional": [["Ga", 0.9962, 0.5021, 0.5695], ["Ga", 0.1682, 0.8357, 0.5617], ["Ga", 0.002, 0.0032, 0.5661], ["Ga", 0.1628, 0.3357, 0.5656], ["Ga", 0.3358, 0.6672, 0.5669], ["Ga", 0.3319, 0.1736, 0.5678], ["Ga", 0.5001, 0.5002, 0.5676], ["Ga", 0.6656, 0.8348, 0.5663], ["Ga", 0.4868, 0.9939, 0.5709], ["Ga", 0.6626, 0.3239, 0.5705], ["Ga", 0.8303, 0.661, 0.5695], ["Ga", 0.8282, 0.1623, 0.5705], ["N", 0.1671, 0.6669, 0.5555], ["N", 0.3295, 0.006, 0.5544], ["N", 0.1658, 0.1698, 0.5533], ["N", 0.333, 0.4997, 0.5543], ["N", 0.498, 0.835, 0.5546], ["N", 0.5007, 0.3348, 0.5555], ["N", 0.6689, 0.667, 0.5551], ["N", 0.8336, 0.9989, 0.5548], ["N", 0.6588, 0.1565, 0.5559], ["N", 0.829, 0.4958, 0.5559], ["N", 0.9972, 0.8303, 0.5556], ["N", 0.9941, 0.3357, 0.5558], ["Ga", 0.1664, 0.6646, 0.515], ["Ga", 0.3355, 0.0028, 0.5148], ["Ga", 0.1673, 0.1673, 0.5147], ["Ga", 0.3338, 0.4997, 0.5151], ["Ga", 0.5001, 0.8347, 0.5155], ["Ga", 0.5011, 0.3338, 0.5159], ["Ga", 0.6672, 0.6665, 0.5156], ["Ga", 0.833, 0.0007, 0.5155], ["Ga", 0.6658, 0.1652, 0.5167], ["Ga", 0.8321, 0.4986, 0.5163], ["Ga", 0.9977, 0.8325, 0.515], ["Ga", 0.9979, 0.333, 0.516], ["N", 0.0, 0.5, 0.5026], ["N", 0.1667, 0.8333, 0.5026], ["N", 0.0, 0.0, 0.5026], ["N", 0.1667, 0.3333, 0.5026], ["N", 0.3333, 0.6667, 0.5026], ["N", 0.3333, 0.1667, 0.5026], ["N", 0.5, 0.5, 0.5026], ["N", 0.6667, 0.8333, 0.5026], ["N", 0.5, 0.0, 0.5026], ["N", 0.6667, 0.3333, 0.5026], ["N", 0.8333, 0.6667, 0.5026], ["N", 0.8333, 0.1667, 0.5026], ["Ga", 0.0, 0.5, 0.463], ["Ga", 0.1667, 0.8333, 0.463], ["Ga", 0.0, 0.0, 0.463], ["Ga", 0.1667, 0.3333, 0.463], ["Ga", 0.3333, 0.6667, 0.463], ["Ga", 0.3333, 0.1667, 0.463], ["Ga", 0.5, 0.5, 0.463], ["Ga", 0.6667, 0.8333, 0.463], ["Ga", 0.5, 0.0, 0.463], ["Ga", 0.6667, 0.3333, 0.463], ["Ga", 0.8333, 0.6667, 0.463], ["Ga", 0.8333, 0.1667, 0.463], ["N", 0.1667, 0.6667, 0.45], ["N", 0.3333, 1.0, 0.45], ["N", 0.1667, 0.1667, 0.45], ["N", 0.3333, 0.5, 0.45], ["N", 0.5, 0.8333, 0.45], ["N", 0.5, 0.3333, 0.45], ["N", 0.6667, 0.6667, 0.45], ["N", 0.8333, 1.0, 0.45], ["N", 0.6667, 0.1667, 0.45], ["N", 0.8333, 0.5, 0.45], ["N", 0.0, 0.8333, 0.45], ["N", 1.0, 0.3333, 0.45], ["Ga", 0.1667, 0.6667, 0.4104], ["Ga", 0.3333, 1.0, 0.4104], ["Ga", 0.1667, 0.1667, 0.4104], ["Ga", 0.3333, 0.5, 0.4104], ["Ga", 0.5, 0.8333, 0.4104], ["Ga", 0.5, 0.3333, 0.4104], ["Ga", 0.6667, 0.6667, 0.4104], ["Ga", 0.8333, 1.0, 0.4104], ["Ga", 0.6667, 0.1667, 0.4104], ["Ga", 0.8333, 0.5, 0.4104], ["Ga", 0.0, 0.8333, 0.4104], ["Ga", 1.0, 0.3333, 0.4104], ["N", 0.0, 0.5, 0.3974], ["N", 0.1667, 0.8333, 0.3974], ["N", 0.0, 0.0, 0.3974], ["N", 0.1667, 0.3333, 0.3974], ["N", 0.3333, 0.6667, 0.3974], ["N", 0.3333, 0.1667, 0.3974], ["N", 0.5, 0.5, 0.3974], ["N", 0.6667, 0.8333, 0.3974], ["N", 0.5, 0.0, 0.3974], ["N", 0.6667, 0.3333, 0.3974], ["N", 0.8333, 0.6667, 0.3974], ["N", 0.8333, 0.1667, 0.3974], ["Ga", 0.0, 0.5, 0.3578], ["Ga", 0.1667, 0.8333, 0.3578], ["Ga", 0.0, 0.0, 0.3578], ["Ga", 0.1667, 0.3333, 0.3578], ["Ga", 0.3333, 0.6667, 0.3578], ["Ga", 0.3333, 0.1667, 0.3578], ["Ga", 0.5, 0.5, 0.3578], ["Ga", 0.6667, 0.8333, 0.3578], ["Ga", 0.5, 0.0, 0.3578], ["Ga", 0.6667, 0.3333, 0.3578], ["Ga", 0.8333, 0.6667, 0.3578], ["Ga", 0.8333, 0.1667, 0.3578], ["N", 0.1667, 0.6667, 0.3448], ["N", 0.3333, 1.0, 0.3448], ["N", 0.1667, 0.1667, 0.3448], ["N", 0.3333, 0.5, 0.3448], ["N", 0.5, 0.8333, 0.3448], ["N", 0.5, 0.3333, 0.3448], ["N", 0.6667, 0.6667, 0.3448], ["N", 0.8333, 1.0, 0.3448], ["N", 0.6667, 0.1667, 0.3448], ["N", 0.8333, 0.5, 0.3448], ["N", 0.0, 0.8333, 0.3448], ["N", 1.0, 0.3333, 0.3448], ["H", 0.3333, 1.0, 0.3242], ["H", 0.1667, 0.1667, 0.3242], ["H", 0.3333, 0.5, 0.3242], ["H", 0.5, 0.8333, 0.3242], ["H", 0.6667, 0.6667, 0.3242], ["H", 0.6667, 0.1667, 0.3242], ["H", 0.8333, 0.5, 0.3242], ["H", 0.0, 0.8333, 0.3242], ["H", 1.0, 0.3333, 0.3242], ["Ga", 0.0044, 0.5017, 0.9992], ["Ga", 0.1623, 0.8333, 0.9972], ["Ga", 0.9916, 0.9927, 0.0009], ["Ga", 0.1701, 0.3356, 0.9971], ["Ga", 0.3321, 0.6644, 0.0], ["Ga", 0.3423, 0.1674, 0.9998], ["Ga", 0.521, 0.5085, 0.0013], ["Ga", 0.6663, 0.8385, 0.0021], ["Ga", 0.499, 0.9998, 0.0014], ["Ga", 0.6698, 0.3373, 0.9972], ["Ga", 0.8131, 0.6552, 0.0006], ["Ga", 0.8339, 0.1686, 0.0006], ["N", 0.1677, 0.6694, 0.0125], ["N", 0.3299, 0.9977, 0.0131], ["N", 0.1682, 0.1648, 0.0096], ["N", 0.3412, 0.4987, 0.0114], ["N", 0.4958, 0.832, 0.013], ["N", 0.5037, 0.3332, 0.0131], ["N", 0.6667, 0.6794, 0.0166], ["N", 0.8335, 0.0038, 0.0146], ["N", 0.6675, 0.1691, 0.0129], ["N", 0.8362, 0.4983, 0.0118], ["N", 0.9898, 0.8244, 0.012], ["N", 0.0043, 0.3344, 0.0123], ["Ga", 0.1666, 0.6676, 0.052], ["Ga", 0.3322, 0.9991, 0.0524], ["Ga", 0.1673, 0.1671, 0.0515], ["Ga", 0.3346, 0.4997, 0.0517], ["Ga", 0.4993, 0.8328, 0.0527], ["Ga", 0.501, 0.333, 0.0525], ["Ga", 0.6671, 0.6683, 0.0544], ["Ga", 0.8333, 0.0005, 0.0533], ["Ga", 0.6671, 0.1677, 0.0523], ["Ga", 0.8337, 0.499, 0.0519], ["Ga", 0.9987, 0.8315, 0.0519], ["Ga", 0.0008, 0.3336, 0.052], ["N", 0.0, 0.5, 0.0656], ["N", 0.1667, 0.8333, 0.0656], ["N", 0.0, 0.0, 0.0656], ["N", 0.1667, 0.3333, 0.0656], ["N", 0.3333, 0.6667, 0.0656], ["N", 0.3333, 0.1667, 0.0656], ["N", 0.5, 0.5, 0.0656], ["N", 0.6667, 0.8333, 0.0656], ["N", 0.5, 0.0, 0.0656], ["N", 0.6667, 0.3333, 0.0656], ["N", 0.8333, 0.6667, 0.0656], ["N", 0.8333, 0.1667, 0.0656], ["Ga", 0.0, 0.5, 0.1052], ["Ga", 0.1667, 0.8333, 0.1052], ["Ga", 0.0, 0.0, 0.1052], ["Ga", 0.1667, 0.3333, 0.1052], ["Ga", 0.3333, 0.6667, 0.1052], ["Ga", 0.3333, 0.1667, 0.1052], ["Ga", 0.5, 0.5, 0.1052], ["Ga", 0.6667, 0.8333, 0.1052], ["Ga", 0.5, 0.0, 0.1052], ["Ga", 0.6667, 0.3333, 0.1052], ["Ga", 0.8333, 0.6667, 0.1052], ["Ga", 0.8333, 0.1667, 0.1052], ["N", 0.1667, 0.6667, 0.1181], ["N", 0.3333, 1.0, 0.1181], ["N", 0.1667, 0.1667, 0.1181], ["N", 0.3333, 0.5, 0.1181], ["N", 0.5, 0.8333, 0.1181], ["N", 0.5, 0.3333, 0.1181], ["N", 0.6667, 0.6667, 0.1181], ["N", 0.8333, 1.0, 0.1181], ["N", 0.6667, 0.1667, 0.1181], ["N", 0.8333, 0.5, 0.1181], ["N", 0.0, 0.8333, 0.1181], ["N", 1.0, 0.3333, 0.1181], ["Ga", 0.1667, 0.6667, 0.1578], ["Ga", 0.3333, 1.0, 0.1578], ["Ga", 0.1667, 0.1667, 0.1578], ["Ga", 0.3333, 0.5, 0.1578], ["Ga", 0.5, 0.8333, 0.1578], ["Ga", 0.5, 0.3333, 0.1578], ["Ga", 0.6667, 0.6667, 0.1578], ["Ga", 0.8333, 1.0, 0.1578], ["Ga", 0.6667, 0.1667, 0.1578], ["Ga", 0.8333, 0.5, 0.1578], ["Ga", 0.0, 0.8333, 0.1578], ["Ga", 1.0, 0.3333, 0.1578], ["N", 0.0, 0.5, 0.1707], ["N", 0.1667, 0.8333, 0.1707], ["N", 0.0, 0.0, 0.1707], ["N", 0.1667, 0.3333, 0.1707], ["N", 0.3333, 0.6667, 0.1707], ["N", 0.3333, 0.1667, 0.1707], ["N", 0.5, 0.5, 0.1707], ["N", 0.6667, 0.8333, 0.1707], ["N", 0.5, 0.0, 0.1707], ["N", 0.6667, 0.3333, 0.1707], ["N", 0.8333, 0.6667, 0.1707], ["N", 0.8333, 0.1667, 0.1707], ["Ga", 0.0, 0.5, 0.2104], ["Ga", 0.1667, 0.8333, 0.2104], ["Ga", 0.0, 0.0, 0.2104], ["Ga", 0.1667, 0.3333, 0.2104], ["Ga", 0.3333, 0.6667, 0.2104], ["Ga", 0.3333, 0.1667, 0.2104], ["Ga", 0.5, 0.5, 0.2104], ["Ga", 0.6667, 0.8333, 0.2104], ["Ga", 0.5, 0.0, 0.2104], ["Ga", 0.6667, 0.3333, 0.2104], ["Ga", 0.8333, 0.6667, 0.2104], ["Ga", 0.8333, 0.1667, 0.2104], ["N", 0.1667, 0.6667, 0.2233], ["N", 0.3333, 1.0, 0.2233], ["N", 0.1667, 0.1667, 0.2233], ["N", 0.3333, 0.5, 0.2233], ["N", 0.5, 0.8333, 0.2233], ["N", 0.5, 0.3333, 0.2233], ["N", 0.6667, 0.6667, 0.2233], ["N", 0.8333, 1.0, 0.2233], ["N", 0.6667, 0.1667, 0.2233], ["N", 0.8333, 0.5, 0.2233], ["N", 0.0, 0.8333, 0.2233], ["N", 1.0, 0.3333, 0.2233], ["H", 0.3333, 1.0, 0.244], ["H", 0.1667, 0.1667, 0.244], ["H", 0.3333, 0.5, 0.244], ["H", 0.5, 0.8333, 0.244], ["H", 0.6667, 0.6667, 0.244], ["H", 0.6667, 0.1667, 0.244], ["H", 0.8333, 0.5, 0.244], ["H", 0.0, 0.8333, 0.244], ["H", 1.0, 0.3333, 0.244], ["O", 0.9229, 0.669, 0.8002], ["O", 0.814, 0.0015, 0.9198], ["O", 0.1496, 0.3151, 0.6028], ["O", 0.8574, 0.5072, 0.6502], ["Sr", 0.7149, 0.702, 0.8151], ["O", 0.4439, 0.7645, 0.8169], ["Sr", 0.6085, 0.4264, 0.6387], ["Si", 0.5054, 0.669, 0.6148], ["O", 0.5666, 0.8364, 0.7676], ["O", 0.4984, 0.0068, 0.9639], ["O", 0.136, 0.9422, 0.9001], ["O", 0.4124, 0.9523, 0.6052], ["O", 0.0712, 0.279, 0.8075], ["O", 0.423, 0.0357, 0.8337], ["Sr", 0.07, 0.3212, 0.7614], ["O", 0.0014, 0.5868, 0.8451], ["Sr", 0.095, 0.098, 0.8222], ["Sr", 0.9061, 0.6788, 0.6893], ["O", 0.2881, 0.0839, 0.6857], ["O", 0.5011, 0.6927, 0.6473], ["O", 0.5892, 0.4757, 0.8402], ["O", 0.7638, 0.116, 0.7128], ["O", 0.8852, 0.3781, 0.769], ["Si", 0.7309, 0.9662, 0.7746], ["Sr", 0.6116, 0.4959, 0.9286], ["O", 0.3252, 0.2731, 0.8459], ["O", 0.7849, 0.2382, 0.8692], ["Sr", 0.7587, 0.4481, 0.8687], ["Si", 0.0956, 0.4583, 0.6984], ["Sr", 0.4361, 0.569, 0.7405], ["O", 0.5922, 0.5059, 0.7756], ["O", 0.2053, 0.4542, 0.7197], ["O", 0.0697, 0.758, 0.64], ["Sr", 0.3017, 0.0862, 0.744], ["O", 0.3078, 0.1928, 0.6049], ["O", 0.5239, 0.1322, 0.9182], ["Sr", 0.252, 0.9992, 0.6371], ["O", 0.1676, 0.5388, 0.9174], ["O", 0.016, 0.541, 0.6069], ["Si", 0.8717, 0.1197, 0.6913], ["Sr", 0.8724, 0.8296, 0.8903], ["O", 0.1491, 0.8546, 0.9615], ["O", 0.4223, 0.5464, 0.8648], ["O", 0.697, 0.249, 0.8089], ["O", 0.8314, 0.1391, 0.9635], ["O", 0.8253, 0.9463, 0.7512], ["O", 0.1754, 0.3648, 0.9593], ["Si", 0.9455, 0.6149, 0.626], ["O", 0.2669, 0.0604, 0.7955], ["O", 0.3129, 0.6436, 0.9624], ["O", 0.3907, 0.1792, 0.9617], ["O", 0.3751, 0.9064, 0.7835], ["Sr", 0.9256, 0.3432, 0.8289], ["O", 0.8093, 0.0845, 0.6611], ["Si", 0.172, 0.5057, 0.949], ["O", 0.7756, 0.9559, 0.8046], ["Sr", 0.6278, 0.9925, 0.8437], ["Sr", 0.9578, 0.6202, 0.7559], ["O", 0.5838, 0.6825, 0.908], ["O", 0.8319, 0.599, 0.9061], ["Sr", 0.6219, 0.0956, 0.6321], ["Sr", 0.8062, 0.229, 0.918], ["O", 0.6743, 0.7896, 0.8586], ["O", 0.361, 0.6561, 0.6036], ["O", 0.3045, 0.6422, 0.7694], ["Sr", 0.2627, 0.6489, 0.8506], ["O", 0.6122, 0.2788, 0.7609], ["Sr", 0.0628, 0.6966, 0.9248], ["O", 0.0397, 0.0257, 0.6029], ["O", 0.7247, 0.6968, 0.6654], ["O", 0.9505, 0.9795, 0.9636], ["O", 0.6614, 0.2903, 0.9599], ["O", 0.0302, 0.502, 0.9618], ["O", 0.4423, 0.3436, 0.7358], ["O", 0.8479, 0.6557, 0.6069], ["O", 0.0979, 0.1235, 0.7417], ["O", 0.4728, 0.4724, 0.6741], ["Si", 0.3132, 0.9561, 0.8095], ["O", 0.4137, 0.9462, 0.6687], ["Si", 0.5622, 0.6401, 0.6741], ["Sr", 0.2854, 0.7246, 0.6444], ["O", 0.5408, 0.7111, 0.7007], ["Si", 0.8183, 0.9929, 0.9523], ["Si", 0.0092, 0.7196, 0.8282], ["O", 0.6756, 0.8579, 0.9643], ["Sr", 0.8434, 0.9186, 0.6355], ["O", 0.8291, 0.1416, 0.6064], ["Si", 0.4137, 0.7776, 0.7858], ["Si", 0.4515, 0.4125, 0.8602], ["Sr", 0.1638, 0.0588, 0.9404], ["Si", 0.9633, 0.9789, 0.7319], ["O", 0.989, 0.8473, 0.7302], ["O", 0.4842, 0.0859, 0.7163], ["O", 0.4573, 0.7944, 0.8795], ["Sr", 0.2526, 0.2828, 0.6896], ["O", 0.0005, 0.2842, 0.6899], ["O", 0.1826, 0.8131, 0.8224], ["Sr", 0.9863, 0.3316, 0.6366], ["O", 0.1602, 0.5201, 0.6691], ["Sr", 0.7302, 0.3095, 0.7068], ["Sr", 0.3618, 0.0953, 0.88], ["Sr", 0.493, 0.2863, 0.8084], ["Si", 0.4355, 0.0851, 0.6854], ["Si", 0.7321, 0.2552, 0.7773], ["O", 0.6658, 0.5465, 0.9748], ["O", 0.9544, 0.8141, 0.8431], ["Si", 0.1594, 0.1833, 0.6144], ["O", 0.5129, 0.5324, 0.6052], ["O", 0.1367, 0.168, 0.6463], ["Sr", 0.5497, 0.9136, 0.7182], ["O", 0.9926, 0.5114, 0.7103], ["O", 0.7285, 0.5062, 0.7297], ["O", 0.643, 0.8112, 0.6038], ["O", 0.4949, 0.3611, 0.8874], ["O", 0.5594, 0.2193, 0.6688], ["Si", 0.5401, 0.705, 0.8782], ["Sr", 0.4874, 0.8195, 0.9318], ["Si", 0.5966, 0.4179, 0.7499], ["O", 0.9286, 0.0128, 0.7004], ["O", 0.7197, 0.1057, 0.7681], ["O", 0.6451, 0.2938, 0.606], ["Si", 0.5158, 0.1499, 0.9505]]}, "structure_after_r2scan": {"lattice_angstrom": [[9.567, 5.524, 0.0], [-9.567, 5.524, 0.0], [0.0, 0.0, 49.385]], "sites_fractional": [["Ga", 0.9979, 0.503, 0.5695], ["Ga", 0.1701, 0.8362, 0.5623], ["Ga", 0.0031, 0.0033, 0.5664], ["Ga", 0.1642, 0.3359, 0.566], ["Ga", 0.338, 0.6676, 0.5673], ["Ga", 0.3332, 0.1737, 0.5677], ["Ga", 0.5016, 0.5003, 0.5678], ["Ga", 0.6675, 0.8351, 0.5665], ["Ga", 0.488, 0.9941, 0.5708], ["Ga", 0.6642, 0.3251, 0.5707], ["Ga", 0.8317, 0.6611, 0.5698], ["Ga", 0.8297, 0.163, 0.5709], ["N", 0.1692, 0.6674, 0.5557], ["N", 0.331, 0.0064, 0.5543], ["N", 0.1667, 0.1701, 0.5535], ["N", 0.3344, 0.4997, 0.5545], ["N", 0.5, 0.8353, 0.5547], ["N", 0.502, 0.3353, 0.5556], ["N", 0.6702, 0.6671, 0.5552], ["N", 0.8351, 0.9997, 0.5551], ["N", 0.6605, 0.1575, 0.5562], ["N", 0.8309, 0.4965, 0.5559], ["N", 0.9986, 0.8307, 0.5558], ["N", 0.9958, 0.3362, 0.556], ["Ga", 0.1667, 0.6648, 0.5151], ["Ga", 0.3355, 0.0028, 0.5149], ["Ga", 0.1673, 0.1674, 0.5148], ["Ga", 0.3339, 0.4997, 0.5153], ["Ga", 0.5004, 0.8348, 0.5156], ["Ga", 0.5013, 0.334, 0.516], ["Ga", 0.6674, 0.6666, 0.5158], ["Ga", 0.8332, 0.0009, 0.5157], ["Ga", 0.6659, 0.1653, 0.5169], ["Ga", 0.8322, 0.4987, 0.5164], ["Ga", 0.9979, 0.8325, 0.5152], ["Ga", 0.9981, 0.3331, 0.5162], ["N", 0.0, 0.5, 0.5026], ["N", 0.1667, 0.8333, 0.5026], ["N", 0.0, 0.0, 0.5026], ["N", 0.1667, 0.3333, 0.5026], ["N", 0.3333, 0.6667, 0.5026], ["N", 0.3333, 0.1667, 0.5026], ["N", 0.5, 0.5, 0.5026], ["N", 0.6667, 0.8333, 0.5026], ["N", 0.5, 0.0, 0.5026], ["N", 0.6667, 0.3333, 0.5026], ["N", 0.8333, 0.6667, 0.5026], ["N", 0.8333, 0.1667, 0.5026], ["Ga", 0.0, 0.5, 0.463], ["Ga", 0.1667, 0.8333, 0.463], ["Ga", 0.0, 0.0, 0.463], ["Ga", 0.1667, 0.3333, 0.463], ["Ga", 0.3333, 0.6667, 0.463], ["Ga", 0.3333, 0.1667, 0.463], ["Ga", 0.5, 0.5, 0.463], ["Ga", 0.6667, 0.8333, 0.463], ["Ga", 0.5, 0.0, 0.463], ["Ga", 0.6667, 0.3333, 0.463], ["Ga", 0.8333, 0.6667, 0.463], ["Ga", 0.8333, 0.1667, 0.463], ["N", 0.1667, 0.6667, 0.45], ["N", 0.3333, 1.0, 0.45], ["N", 0.1667, 0.1667, 0.45], ["N", 0.3333, 0.5, 0.45], ["N", 0.5, 0.8333, 0.45], ["N", 0.5, 0.3333, 0.45], ["N", 0.6667, 0.6667, 0.45], ["N", 0.8333, 1.0, 0.45], ["N", 0.6667, 0.1667, 0.45], ["N", 0.8333, 0.5, 0.45], ["N", 0.0, 0.8333, 0.45], ["N", 1.0, 0.3333, 0.45], ["Ga", 0.1667, 0.6667, 0.4104], ["Ga", 0.3333, 1.0, 0.4104], ["Ga", 0.1667, 0.1667, 0.4104], ["Ga", 0.3333, 0.5, 0.4104], ["Ga", 0.5, 0.8333, 0.4104], ["Ga", 0.5, 0.3333, 0.4104], ["Ga", 0.6667, 0.6667, 0.4104], ["Ga", 0.8333, 1.0, 0.4104], ["Ga", 0.6667, 0.1667, 0.4104], ["Ga", 0.8333, 0.5, 0.4104], ["Ga", 0.0, 0.8333, 0.4104], ["Ga", 1.0, 0.3333, 0.4104], ["N", 0.0, 0.5, 0.3974], ["N", 0.1667, 0.8333, 0.3974], ["N", 0.0, 0.0, 0.3974], ["N", 0.1667, 0.3333, 0.3974], ["N", 0.3333, 0.6667, 0.3974], ["N", 0.3333, 0.1667, 0.3974], ["N", 0.5, 0.5, 0.3974], ["N", 0.6667, 0.8333, 0.3974], ["N", 0.5, 0.0, 0.3974], ["N", 0.6667, 0.3333, 0.3974], ["N", 0.8333, 0.6667, 0.3974], ["N", 0.8333, 0.1667, 0.3974], ["Ga", 0.0, 0.5, 0.3578], ["Ga", 0.1667, 0.8333, 0.3578], ["Ga", 0.0, 0.0, 0.3578], ["Ga", 0.1667, 0.3333, 0.3578], ["Ga", 0.3333, 0.6667, 0.3578], ["Ga", 0.3333, 0.1667, 0.3578], ["Ga", 0.5, 0.5, 0.3578], ["Ga", 0.6667, 0.8333, 0.3578], ["Ga", 0.5, 0.0, 0.3578], ["Ga", 0.6667, 0.3333, 0.3578], ["Ga", 0.8333, 0.6667, 0.3578], ["Ga", 0.8333, 0.1667, 0.3578], ["N", 0.1667, 0.6667, 0.3448], ["N", 0.3333, 1.0, 0.3448], ["N", 0.1667, 0.1667, 0.3448], ["N", 0.3333, 0.5, 0.3448], ["N", 0.5, 0.8333, 0.3448], ["N", 0.5, 0.3333, 0.3448], ["N", 0.6667, 0.6667, 0.3448], ["N", 0.8333, 1.0, 0.3448], ["N", 0.6667, 0.1667, 0.3448], ["N", 0.8333, 0.5, 0.3448], ["N", 0.0, 0.8333, 0.3448], ["N", 1.0, 0.3333, 0.3448], ["H", 0.3333, 1.0, 0.3242], ["H", 0.1667, 0.1667, 0.3242], ["H", 0.3333, 0.5, 0.3242], ["H", 0.5, 0.8333, 0.3242], ["H", 0.6667, 0.6667, 0.3242], ["H", 0.6667, 0.1667, 0.3242], ["H", 0.8333, 0.5, 0.3242], ["H", 0.0, 0.8333, 0.3242], ["H", 1.0, 0.3333, 0.3242], ["Ga", 0.0053, 0.5014, 0.9992], ["Ga", 0.1624, 0.8323, 0.9974], ["Ga", 0.9922, 0.9927, 0.0011], ["Ga", 0.1705, 0.3355, 0.9976], ["Ga", 0.3331, 0.6642, 0.0005], ["Ga", 0.3419, 0.1663, 0.0], ["Ga", 0.5208, 0.5078, 0.0015], ["Ga", 0.6669, 0.8379, 0.0022], ["Ga", 0.4991, 0.999, 0.0017], ["Ga", 0.6694, 0.3366, 0.9971], ["Ga", 0.8138, 0.6548, 0.0005], ["Ga", 0.8339, 0.1678, 0.0005], ["N", 0.1684, 0.6689, 0.0127], ["N", 0.3301, 0.997, 0.0133], ["N", 0.1686, 0.1646, 0.0099], ["N", 0.3415, 0.4983, 0.0117], ["N", 0.4971, 0.8319, 0.0132], ["N", 0.5037, 0.3323, 0.0132], ["N", 0.6673, 0.6786, 0.0167], ["N", 0.8339, 0.0034, 0.0146], ["N", 0.6678, 0.1688, 0.0129], ["N", 0.8365, 0.4976, 0.0117], ["N", 0.9903, 0.8243, 0.012], ["N", 0.0042, 0.3338, 0.0124], ["Ga", 0.1666, 0.6676, 0.052], ["Ga", 0.3321, 0.9989, 0.0524], ["Ga", 0.1673, 0.1671, 0.0515], ["Ga", 0.3347, 0.4996, 0.0518], ["Ga", 0.4994, 0.8329, 0.0528], ["Ga", 0.501, 0.3328, 0.0525], ["Ga", 0.6671, 0.6684, 0.0544], ["Ga", 0.8332, 0.0005, 0.0533], ["Ga", 0.6672, 0.1677, 0.0522], ["Ga", 0.8337, 0.4989, 0.0519], ["Ga", 0.9986, 0.8313, 0.0518], ["Ga", 0.0006, 0.3335, 0.052], ["N", 0.0, 0.5, 0.0656], ["N", 0.1667, 0.8333, 0.0656], ["N", 0.0, 0.0, 0.0656], ["N", 0.1667, 0.3333, 0.0656], ["N", 0.3333, 0.6667, 0.0656], ["N", 0.3333, 0.1667, 0.0656], ["N", 0.5, 0.5, 0.0656], ["N", 0.6667, 0.8333, 0.0656], ["N", 0.5, 0.0, 0.0656], ["N", 0.6667, 0.3333, 0.0656], ["N", 0.8333, 0.6667, 0.0656], ["N", 0.8333, 0.1667, 0.0656], ["Ga", 0.0, 0.5, 0.1052], ["Ga", 0.1667, 0.8333, 0.1052], ["Ga", 0.0, 0.0, 0.1052], ["Ga", 0.1667, 0.3333, 0.1052], ["Ga", 0.3333, 0.6667, 0.1052], ["Ga", 0.3333, 0.1667, 0.1052], ["Ga", 0.5, 0.5, 0.1052], ["Ga", 0.6667, 0.8333, 0.1052], ["Ga", 0.5, 0.0, 0.1052], ["Ga", 0.6667, 0.3333, 0.1052], ["Ga", 0.8333, 0.6667, 0.1052], ["Ga", 0.8333, 0.1667, 0.1052], ["N", 0.1667, 0.6667, 0.1181], ["N", 0.3333, 1.0, 0.1181], ["N", 0.1667, 0.1667, 0.1181], ["N", 0.3333, 0.5, 0.1181], ["N", 0.5, 0.8333, 0.1181], ["N", 0.5, 0.3333, 0.1181], ["N", 0.6667, 0.6667, 0.1181], ["N", 0.8333, 1.0, 0.1181], ["N", 0.6667, 0.1667, 0.1181], ["N", 0.8333, 0.5, 0.1181], ["N", 0.0, 0.8333, 0.1181], ["N", 1.0, 0.3333, 0.1181], ["Ga", 0.1667, 0.6667, 0.1578], ["Ga", 0.3333, 1.0, 0.1578], ["Ga", 0.1667, 0.1667, 0.1578], ["Ga", 0.3333, 0.5, 0.1578], ["Ga", 0.5, 0.8333, 0.1578], ["Ga", 0.5, 0.3333, 0.1578], ["Ga", 0.6667, 0.6667, 0.1578], ["Ga", 0.8333, 1.0, 0.1578], ["Ga", 0.6667, 0.1667, 0.1578], ["Ga", 0.8333, 0.5, 0.1578], ["Ga", 0.0, 0.8333, 0.1578], ["Ga", 1.0, 0.3333, 0.1578], ["N", 0.0, 0.5, 0.1707], ["N", 0.1667, 0.8333, 0.1707], ["N", 0.0, 0.0, 0.1707], ["N", 0.1667, 0.3333, 0.1707], ["N", 0.3333, 0.6667, 0.1707], ["N", 0.3333, 0.1667, 0.1707], ["N", 0.5, 0.5, 0.1707], ["N", 0.6667, 0.8333, 0.1707], ["N", 0.5, 0.0, 0.1707], ["N", 0.6667, 0.3333, 0.1707], ["N", 0.8333, 0.6667, 0.1707], ["N", 0.8333, 0.1667, 0.1707], ["Ga", 0.0, 0.5, 0.2104], ["Ga", 0.1667, 0.8333, 0.2104], ["Ga", 0.0, 0.0, 0.2104], ["Ga", 0.1667, 0.3333, 0.2104], ["Ga", 0.3333, 0.6667, 0.2104], ["Ga", 0.3333, 0.1667, 0.2104], ["Ga", 0.5, 0.5, 0.2104], ["Ga", 0.6667, 0.8333, 0.2104], ["Ga", 0.5, 0.0, 0.2104], ["Ga", 0.6667, 0.3333, 0.2104], ["Ga", 0.8333, 0.6667, 0.2104], ["Ga", 0.8333, 0.1667, 0.2104], ["N", 0.1667, 0.6667, 0.2233], ["N", 0.3333, 1.0, 0.2233], ["N", 0.1667, 0.1667, 0.2233], ["N", 0.3333, 0.5, 0.2233], ["N", 0.5, 0.8333, 0.2233], ["N", 0.5, 0.3333, 0.2233], ["N", 0.6667, 0.6667, 0.2233], ["N", 0.8333, 1.0, 0.2233], ["N", 0.6667, 0.1667, 0.2233], ["N", 0.8333, 0.5, 0.2233], ["N", 0.0, 0.8333, 0.2233], ["N", 1.0, 0.3333, 0.2233], ["H", 0.3333, 1.0, 0.244], ["H", 0.1667, 0.1667, 0.244], ["H", 0.3333, 0.5, 0.244], ["H", 0.5, 0.8333, 0.244], ["H", 0.6667, 0.6667, 0.244], ["H", 0.6667, 0.1667, 0.244], ["H", 0.8333, 0.5, 0.244], ["H", 0.0, 0.8333, 0.244], ["H", 1.0, 0.3333, 0.244], ["O", 0.9061, 0.6392, 0.8024], ["O", 0.8148, 0.9976, 0.9199], ["O", 0.1524, 0.3161, 0.6033], ["O", 0.8601, 0.5066, 0.6505], ["Sr", 0.7046, 0.6853, 0.8152], ["O", 0.4472, 0.7471, 0.8182], ["Sr", 0.6123, 0.4304, 0.6395], ["Si", 0.5112, 0.6697, 0.6151], ["O", 0.5684, 0.8139, 0.7691], ["O", 0.4974, 0.0029, 0.9643], ["O", 0.1352, 0.9326, 0.9001], ["O", 0.4138, 0.9526, 0.6051], ["O", 0.0744, 0.2752, 0.81], ["O", 0.412, 0.0115, 0.8339], ["Sr", 0.0982, 0.3409, 0.7646], ["O", 0.9999, 0.5808, 0.8478], ["Sr", 0.0915, 0.0845, 0.8217], ["Sr", 0.9277, 0.6906, 0.6882], ["O", 0.285, 0.0751, 0.6871], ["O", 0.5078, 0.6918, 0.6476], ["O", 0.5876, 0.4618, 0.8407], ["O", 0.7827, 0.1359, 0.7141], ["O", 0.8844, 0.3591, 0.7716], ["Si", 0.7306, 0.9516, 0.775], ["Sr", 0.6112, 0.4936, 0.929], ["O", 0.3248, 0.2597, 0.8468], ["O", 0.781, 0.2296, 0.8694], ["Sr", 0.7576, 0.4416, 0.8699], ["Si", 0.1023, 0.4614, 0.6989], ["Sr", 0.4504, 0.5671, 0.7389], ["O", 0.5834, 0.4864, 0.7776], ["O", 0.216, 0.4591, 0.7193], ["O", 0.0706, 0.7576, 0.6406], ["Sr", 0.291, 0.0696, 0.7431], ["O", 0.3091, 0.1919, 0.6048], ["O", 0.5194, 0.1227, 0.9185], ["Sr", 0.2532, 0.0005, 0.6376], ["O", 0.1764, 0.5403, 0.9178], ["O", 0.0187, 0.5421, 0.6069], ["Si", 0.8825, 0.1295, 0.6919], ["Sr", 0.8739, 0.825, 0.8897], ["O", 0.1476, 0.8507, 0.9616], ["O", 0.4223, 0.5356, 0.8656], ["O", 0.6891, 0.2182, 0.8094], ["O", 0.831, 0.1364, 0.9635], ["O", 0.82, 0.9343, 0.7503], ["O", 0.1768, 0.3649, 0.96], ["Si", 0.9475, 0.6147, 0.6262], ["O", 0.266, 0.0412, 0.7945], ["O", 0.3166, 0.6429, 0.963], ["O", 0.3876, 0.1735, 0.962], ["O", 0.3747, 0.8821, 0.7838], ["Sr", 0.9218, 0.3372, 0.8289], ["O", 0.8126, 0.0925, 0.6622], ["Si", 0.1756, 0.5061, 0.9493], ["O", 0.7832, 0.949, 0.8047], ["Sr", 0.6253, 0.9832, 0.8431], ["Sr", 0.946, 0.6037, 0.7572], ["O", 0.5838, 0.678, 0.9084], ["O", 0.8314, 0.5969, 0.9065], ["Sr", 0.6226, 0.0995, 0.6323], ["Sr", 0.797, 0.2175, 0.9176], ["O", 0.6738, 0.7785, 0.8588], ["O", 0.3671, 0.6577, 0.6039], ["O", 0.3074, 0.6143, 0.7716], ["Sr", 0.2599, 0.6355, 0.8516], ["O", 0.6126, 0.2662, 0.7622], ["Sr", 0.064, 0.693, 0.9243], ["O", 0.0401, 0.027, 0.6033], ["O", 0.7352, 0.7024, 0.6661], ["O", 0.9531, 0.9807, 0.9638], ["O", 0.6579, 0.2864, 0.9598], ["O", 0.0344, 0.5039, 0.962], ["O", 0.439, 0.3292, 0.7367], ["O", 0.8495, 0.6547, 0.6071], ["O", 0.0953, 0.1221, 0.7437], ["O", 0.4837, 0.48, 0.6769], ["Si", 0.3084, 0.9345, 0.8086], ["O", 0.4155, 0.9482, 0.6676], ["Si", 0.5733, 0.6479, 0.675], ["Sr", 0.2927, 0.7283, 0.6441], ["O", 0.5545, 0.725, 0.7009], ["Si", 0.8194, 0.9908, 0.9523], ["Si", 0.005, 0.7058, 0.8287], ["O", 0.6771, 0.8557, 0.9645], ["Sr", 0.8463, 0.9257, 0.6367], ["O", 0.8311, 0.144, 0.6069], ["Si", 0.4151, 0.755, 0.787], ["Si", 0.4506, 0.4011, 0.8609], ["Sr", 0.1634, 0.0531, 0.9398], ["Si", 0.9649, 0.9793, 0.7322], ["O", 0.9968, 0.851, 0.7303], ["O", 0.4881, 0.0825, 0.7161], ["O", 0.4567, 0.7853, 0.8795], ["Sr", 0.2606, 0.2831, 0.6905], ["O", 0.0169, 0.2893, 0.6888], ["O", 0.1746, 0.7889, 0.8198], ["Sr", 0.9918, 0.3365, 0.6372], ["O", 0.1599, 0.5312, 0.6698], ["Sr", 0.7314, 0.3151, 0.7056], ["Sr", 0.3594, 0.0849, 0.8796], ["Sr", 0.4915, 0.2669, 0.8096], ["Si", 0.4352, 0.082, 0.6856], ["Si", 0.7283, 0.2343, 0.7778], ["O", 0.6656, 0.5444, 0.975], ["O", 0.9614, 0.8125, 0.8422], ["Si", 0.1623, 0.1839, 0.6146], ["O", 0.5164, 0.5319, 0.6055], ["O", 0.1439, 0.169, 0.6466], ["Sr", 0.5739, 0.9278, 0.7212], ["O", 0.9955, 0.5075, 0.712], ["O", 0.7238, 0.4967, 0.7321], ["O", 0.6488, 0.812, 0.6041], ["O", 0.4946, 0.3523, 0.8884], ["O", 0.5539, 0.2198, 0.6689], ["Si", 0.5394, 0.696, 0.8784], ["Sr", 0.487, 0.8141, 0.9315], ["Si", 0.5909, 0.4013, 0.7517], ["O", 0.9331, 0.017, 0.7008], ["O", 0.7044, 0.0814, 0.7674], ["O", 0.6491, 0.2985, 0.6063], ["Si", 0.5128, 0.1446, 0.9506]]}, "definitions": "The barrier for holes is the channel's valence edge less the insulator's, and that for electrons is the insulator's conduction edge less the channel's. By our own rule, the glass's valence edge passes over one filled level for every 20 anions, which in oxides usually puts it 0.2 to 0.7 eV under the highest, and with nitrogen can put it further. Its conduction edge passes over up to as many empty levels that are spread over fewer than ten atoms.", "run_times": ["r²SCAN and HSE06 on the channel's crystal (4 atoms): 11 s on 16 vCPUs (Intel Xeon).", "melt, quench and vibrations of the glass with PET-MAD, 6 runs (108 atoms): 1,565 to 3,192 s each on 4 vCPUs (AMD EPYC).", "r²SCAN relaxation of the glass in the DFT code, 6 runs (108 atoms): 127 to 496 s each on 16 vCPUs (AMD EPYC, Intel Xeon).", "levels of the glass in the DFT code, once with HSE06 and twice with dielectric-dependent PBE0, 6 runs (108 atoms): 203 to 370 s each on 16 vCPUs (AMD EPYC, Intel Xeon).", "melt and quench of the insulator on the channel with PET-MAD, 10 runs (290 atoms): 1,551 to 13,207 s each on 16 vCPUs (AMD EPYC).", "r²SCAN relaxation of the stack in the DFT code, 10 runs (380 atoms): 434 to 940 s each on 16 vCPUs (AMD EPYC, Intel Xeon)."]}